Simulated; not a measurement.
{"formula": "LiScTeS4", "space_group": "Imma", "property": "Bader charges", "method": {"name": "r²SCAN, with Bader's analysis of the density", "program": "our DFT code", "known_error": "In our tests on over 100 crystals, our DFT code's and VASP's mean charges of an element differed by 0.01 e in the median, and by about 0.3 e at most, in perchlorates, where our DFT code's match a calculation with all the electrons."}, "notes": ["Sites are numbered by element in the order of the structure's list, and are given only where an element's atoms differ by 0.05 e or more.", "A Bader charge is not an oxidation state: in a salt it's usually smaller, and in an alloy it also counts how the atoms share the space.", "Our own script averages the atoms' charges, and gives any maximum of the density on a bond between two like atoms of a non-metal or metalloid to those atoms.", "The values leave out spin–orbit coupling."], "caution": "The crystal's structure or ground state is in some doubt; see the notes after the results.", "values": {"mean_charges_e": {"Li": 0.9, "Sc": 1.88, "Te": 1.32, "S": -1.02}, "charges_of_unlike_sites_e": {"S1": -1.13, "S2": -0.92}, "mean_basin_volumes_Å3": {"Li": 3.9, "Sc": 10.1, "Te": 19.4, "S": 30.9}}, "structure": {"cell": {"a": 7.499, "b": 7.677, "c": 10.908}, "sites": [["Li", "4e", 0, 0.25, 0.6415], ["Sc", "4c", 0.25, 0.25, 0.25], ["Te", "4a", 0, 0, 0], ["S", "8h", 0, 0.0191, 0.2418], ["S", "8i", 0.2477, 0.25, 0.011]], "relaxed_in": "r²SCAN", "starting_structure": "a calculated one from the Alexandria database"}, "ground_state": {"method": "r²SCAN", "program": "our DFT code", "energy_above_hull_meV_per_atom": 42, "magnetic_order": "none"}, "notes_on_the_results": {"notes": ["The remaining notes are on the crystal's structure and ground state.", "Without spin–orbit coupling, a narrow gap in r²SCAN of a compound of Sb, Te, Hg or Tl can be too wide as well as too narrow."]}, "run_times": {"this_property": ["Our DFT code, r²SCAN single point with Bader charges (14 atoms, 5×5×5 k-mesh): 22 s on 4 vCPUs (Intel Xeon)."]}}